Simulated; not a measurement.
{"material": "amorphous SiO₂/largely crystalline HfO₂ with an oxide layer of 50% Ge and 50% Pm", "family": "dipole layers between amorphous silica and largely crystalline hafnia", "design": {"dopant": "Pm", "codopant": "Ge", "share": 50}, "added_cations_1e14_per_cm2": {"Ge": 3.63, "Pm": 3.63}, "method": "Learned potentials made this structure. NEP89 quenched the two films, and PET-MAD relaxed them, and then, with every mass set to 25 u, melted the middle of the stack at 5000 K, held it at 3200 K for 4.5 ps, cooled it to 1400 K in 9 ps and then to 100 K, and relaxed it. r²SCAN in our DFT code at 500 eV (PAW, Γ point, dipole correction) then relaxed it for up to 12 steps, towards 0.12 eV/Å. Atoms tagged 0 stayed where the potentials put them, and those tagged 2 moved as one body. The undoped stacks' and crystalline oxides' values were calculated beforehand in our DFT code, with the same PAW files. A threshold shift is the vacuum step of a blank, which is the same stack with a layer of HfO₂, less this stack's. The learned potential is poor for open 4f shells, so it melted La in place of Pm, and only the DFT relaxation tells the two apart. There Pm is trivalent, with its 4f electrons held in the core, so their levels are left out of the gap.", "check_against_measurements": "This method missed its check: for six elements, differences between mean shifts were 0.32 V off, where 0.25 was allowed and predicting no change gives 0.44. That supports a large change's direction, and not its size. The other quantities are unchecked. No measured shift was compared for Ge. No measured shift was compared for Pm.", "limits": "There is no silicon channel, gate metal or fixed charge, and the layer was put at the interface by hand. The potentials have no explicit long-range electrostatics. PET-MAD's energies favour large dipoles more than r²SCAN's do, so it probably exaggerates differences between layers. The slab's free faces can set its gap. The melt's height is fixed by an assumed volume for each oxide, which the added thickness mostly repeats.", "note": "This is one small glass. Its step scatters from glass to glass by 0.6 to 1.2 V, depending on the layer, so only the mean of many is a prediction. A state's shares are as our DFT code divides it among the atoms, and another division would give other shares.", "caution": "Some of these results are doubtful; see the notes after them.", "zero_of_the_shifts": "The blank only adds HfO₂ to HfO₂, which should shift nothing, yet its vacuum step lies 0.26 ± 0.05 V from that of the stack with no layer, for an unknown cause. So the zero of these shifts is unsure by about that much, and those from the blank were mostly more negative than the measured ones. This layer's mean shift is negative from the blank and positive from the stack with no layer, so the calculation doesn't show which way it moves a threshold.", "threshold_shift_of_all_cells_V": {"mean": -0.233, "standard_error": 0.072, "cells": 126, "mean_from_the_stack_with_no_layer": 0.036}, "r2SCAN": {"vacuum_step_hafnia_less_silica_eV": -0.953, "slab_gap_eV": 4.17, "highest_filled_state_shares": {"O": 0.95, "Si": 0.0, "Hf": 0.04, "Ge": 0.0, "Pm": 0.0}, "lowest_empty_state_shares": {"O": 0.6, "Si": 0.03, "Hf": 0.13, "Ge": 0.16, "Pm": 0.08}, "threshold_shift_V": -0.707, "largest_force_left_eV_per_angstrom": 0.305, "dopants": {"Ge": {"effective_coordination_number": 4.36, "oxygen_bond_angstrom": 1.786, "share_of_its_oxygens_on_Si": 0.18, "share_of_its_oxygens_on_Hf": 0.76}, "Pm": {"effective_coordination_number": 5.09, "oxygen_bond_angstrom": 2.375, "share_of_its_oxygens_on_Si": 0.43, "share_of_its_oxygens_on_Hf": 0.57}}, "Si_O_Si_bridges": 43, "oxygens_on_one_Si": 10, "O_O_bonds": 0}, "structure_from_the_learned_potentials": {"cell_angstrom": [10.5, 10.5, 29.0], "elements": "O O O O O O Si O O O O Si O Si O O O O O O Si Si O O O Si O O Si Si O O Si O O O Si Si O O O Si O Si O Si O O O O O Si Si Si O O Si Si O Si O Si O Si O O O Si O O O Si O Hf Hf O O Hf O Hf Hf O O Hf O O Hf O O O O O Hf Hf Hf O O O O O O Hf O Hf O O O Hf O Hf O Hf Hf Hf O O Hf O O O O O O Hf O O O O O O O O Hf O O O Hf Hf O O Hf Hf O O Ge O O O Pm O Ge Pm O O Pm O O O O O Ge O O Ge Pm O", "tags": "0111001010010010101010111001010000101100101101000110011100100100110111011222112211222222211111112221222212221112211111212111122211211221212221111111111111111111111111", "positions_angstrom": [[5.513, 0.102, 5.486], [9.796, 0.595, 9.805], [7.855, 7.159, 11.977], [5.967, 7.245, 10.409], [1.048, 9.253, 6.25], [4.401, 6.578, 8.374], [4.392, 3.4, 9.651], [0.268, 1.223, 5.445], [7.061, 4.139, 12.798], [9.171, 1.807, 7.431], [7.974, 6.078, 5.317], [4.044, 4.01, 15.064], [6.774, 4.021, 6.295], [9.333, 6.546, 8.058], [4.677, 0.438, 12.373], [2.059, 8.61, 8.563], [9.661, 8.883, 11.135], [5.366, 3.629, 8.377], [9.286, 6.689, 9.667], [2.837, 3.448, 8.936], [4.963, 7.795, 9.298], [8.251, 4.642, 6.095], [2.527, 4.721, 15.176], [6.96, 1.617, 11.957], [4.463, 3.795, 13.488], [6.03, 10.327, 8.5], [4.247, 4.987, 6.332], [6.279, 0.024, 10.066], [10.263, 1.562, 8.583], [2.295, 8.725, 10.122], [8.074, 7.434, 7.504], [4.642, 2.486, 6.078], [9.298, 1.867, 5.811], [9.106, 3.44, 5.373], [10.411, 0.625, 12.471], [2.879, 0.58, 5.985], [5.709, 1.074, 11.186], [1.28, 6.121, 11.584], [4.71, 0.629, 7.959], [7.489, 8.835, 5.39], [4.86, 4.371, 10.913], [4.408, 0.924, 6.369], [1.618, 7.447, 10.771], [10.412, 10.323, 11.089], [7.22, 0.104, 7.446], [5.533, 4.509, 12.438], [5.75, 8.758, 8.263], [9.016, 5.047, 7.485], [2.831, 7.26, 6.429], [1.926, 2.513, 11.321], [1.582, 10.009, 10.862], [1.318, 0.357, 6.365], [1.547, 7.996, 7.156], [1.585, 3.41, 10.032], [10.224, 6.4, 12.085], [1.296, 4.917, 10.55], [7.268, 7.373, 6.07], [4.265, 6.544, 6.752], [5.723, 8.663, 12.768], [5.257, 3.793, 6.764], [1.049, 0.831, 7.902], [6.219, 7.355, 11.992], [5.643, 7.14, 6.11], [7.098, 10.354, 5.834], [4.641, 1.958, 10.353], [3.902, 8.657, 10.222], [0.276, 7.023, 7.438], [5.268, 9.985, 13.602], [7.318, 3.197, 15.57], [0.256, 2.958, 9.226], [8.124, 0.929, 5.173], [9.238, 7.337, 11.142], [3.52, 7.576, 17.577], [0.407, 1.768, 23.396], [0.407, 7.022, 23.395], [5.66, 2.921, 23.818], [0.649, 5.621, 18.127], [7.409, 5.392, 19.648], [9.161, 8.172, 23.819], [9.158, 9.608, 22.291], [7.473, 9.219, 15.72], [3.67, 10.244, 17.362], [2.152, 8.17, 23.821], [7.407, 7.024, 23.4], [7.406, 0.518, 21.81], [3.906, 0.518, 21.808], [2.157, 4.357, 22.298], [5.658, 8.172, 23.827], [9.158, 5.73, 23.768], [5.692, 4.436, 20.273], [6.08, 7.016, 19.127], [1.382, 0.655, 15.253], [0.175, 3.5, 19.146], [0.347, 10.263, 19.573], [4.127, 0.173, 19.53], [8.657, 6.984, 19.379], [7.41, 3.244, 22.003], [3.907, 5.77, 21.813], [0.41, 5.761, 21.815], [9.173, 5.735, 16.359], [0.409, 3.235, 22.006], [3.906, 7.02, 23.399], [5.654, 0.48, 23.765], [2.156, 9.605, 22.29], [1.392, 3.127, 17.322], [0.407, 8.485, 21.996], [2.16, 5.728, 23.769], [5.659, 4.361, 22.294], [3.721, 2.522, 15.649], [2.475, 1.517, 16.858], [8.968, 9.719, 20.186], [5.657, 9.609, 22.295], [9.161, 4.359, 22.297], [7.364, 8.642, 19.283], [7.187, 0.072, 18.394], [9.184, 4.416, 20.143], [7.529, 1.379, 19.727], [0.728, 0.394, 17.681], [2.155, 2.917, 23.826], [0.542, 8.326, 18.936], [3.908, 3.243, 22.009], [9.784, 1.715, 19.583], [2.079, 4.108, 20.131], [4.016, 3.487, 19.652], [5.625, 9.498, 20.177], [9.156, 0.478, 23.763], [3.908, 8.492, 22.01], [0.406, 0.511, 21.811], [9.513, 3.49, 17.419], [0.533, 6.247, 14.918], [7.406, 5.771, 21.815], [7.998, 7.836, 14.608], [5.174, 6.294, 17.383], [9.158, 2.92, 23.823], [5.655, 5.73, 23.768], [3.112, 1.843, 18.794], [7.408, 1.774, 23.392], [9.845, 7.231, 17.614], [7.406, 8.492, 22.009], [2.156, 0.475, 23.762], [3.906, 1.77, 23.394], [0.342, 4.483, 16.079], [2.297, 9.893, 20.148], [5.375, 1.751, 19.887], [2.181, 6.362, 14.492], [7.317, 3.048, 18.687], [6.558, 0.047, 14.394], [9.006, 0.197, 15.576], [8.517, 5.686, 14.097], [5.622, 8.265, 16.304], [7.783, 3.713, 17.114], [2.225, 1.13, 12.971], [5.517, 6.129, 12.752], [8.167, 8.435, 17.438], [2.248, 6.715, 19.395], [4.028, 9.942, 14.656], [9.972, 3.652, 14.522], [3.95, 5.035, 18.397], [2.342, 6.026, 12.778], [0.17, 8.535, 16.248], [3.91, 8.807, 16.21], [3.126, 7.704, 14.965], [6.994, 5.244, 17.615], [0.103, 10.238, 16.113], [8.253, 1.973, 13.799], [5.007, 5.073, 15.773]]}, "structure_after_r2SCAN": {"cell_angstrom": [10.5, 10.5, 29.0], "elements": "O O O O O O Si O O O O Si O Si O O O O O O Si Si O O O Si O O Si Si O O Si O O O Si Si O O O Si O Si O Si O O O O O Si Si Si O O Si Si O Si O Si O Si O O O Si O O O Si O Hf Hf O O Hf O Hf Hf O O Hf O O Hf O O O O O Hf Hf Hf O O O O O O Hf O Hf O O O Hf O Hf O Hf Hf Hf O O Hf O O O O O O Hf O O O O O O O O Hf O O O Hf Hf O O Hf Hf O O Ge O O O Pm O Ge Pm O O Pm O O O O O Ge O O Ge Pm O", "tags": "0111001010010010101010111001010000101100101101000110011100100100110111011222112211222222211111112221222212221112211111212111122211211221212221111111111111111111111111", "positions_angstrom": [[5.513, 0.102, 5.486], [9.798, 0.55, 9.771], [7.862, 7.064, 11.941], [6.017, 7.189, 10.351], [1.048, 9.253, 6.25], [4.401, 6.578, 8.374], [4.375, 3.406, 9.626], [0.268, 1.223, 5.445], [7.097, 4.229, 12.479], [9.171, 1.807, 7.431], [7.974, 6.078, 5.317], [4.122, 3.703, 14.771], [6.774, 4.021, 6.295], [9.333, 6.546, 8.058], [4.7, 0.415, 12.375], [2.059, 8.61, 8.563], [9.674, 8.852, 11.145], [5.366, 3.629, 8.377], [9.306, 6.696, 9.656], [2.837, 3.448, 8.936], [4.992, 7.777, 9.291], [8.251, 4.642, 6.095], [2.589, 4.378, 14.94], [7.017, 1.568, 11.952], [4.522, 3.619, 13.195], [6.03, 10.327, 8.5], [4.247, 4.987, 6.332], [6.274, 0.038, 10.058], [10.263, 1.562, 8.583], [2.338, 8.707, 10.118], [8.074, 7.434, 7.504], [4.642, 2.486, 6.078], [9.298, 1.867, 5.811], [9.106, 3.44, 5.373], [10.464, 0.593, 12.411], [2.879, 0.58, 5.985], [5.734, 1.08, 11.2], [1.268, 6.08, 11.509], [4.71, 0.629, 7.959], [7.489, 8.835, 5.39], [4.808, 4.48, 10.775], [4.408, 0.924, 6.369], [1.685, 7.486, 10.89], [10.439, 10.281, 11.042], [7.22, 0.104, 7.446], [5.538, 4.524, 12.26], [5.75, 8.758, 8.263], [9.016, 5.047, 7.485], [2.831, 7.26, 6.429], [1.891, 2.637, 11.31], [1.615, 10.019, 10.811], [1.318, 0.357, 6.365], [1.547, 7.996, 7.156], [1.564, 3.46, 9.985], [10.224, 6.346, 12.052], [1.253, 5.009, 10.342], [7.268, 7.373, 6.07], [4.265, 6.544, 6.752], [5.788, 8.638, 12.628], [5.257, 3.793, 6.764], [1.049, 0.831, 7.902], [6.233, 7.278, 11.942], [5.643, 7.14, 6.11], [7.098, 10.354, 5.834], [4.661, 1.998, 10.402], [3.939, 8.65, 10.213], [0.276, 7.023, 7.438], [5.33, 9.895, 13.54], [7.498, 2.915, 15.148], [0.232, 2.958, 9.218], [8.124, 0.929, 5.173], [9.232, 7.308, 11.139], [3.592, 7.128, 17.301], [0.613, 1.234, 22.971], [0.614, 6.489, 22.969], [5.866, 2.387, 23.393], [0.774, 5.09, 17.685], [7.627, 4.874, 19.242], [9.367, 7.638, 23.394], [9.364, 9.074, 21.865], [7.584, 8.904, 15.538], [3.831, 9.802, 17.138], [2.359, 7.636, 23.395], [7.613, 6.49, 22.974], [7.613, -0.016, 21.385], [4.113, -0.016, 21.383], [2.364, 3.823, 21.872], [5.864, 7.638, 23.402], [9.364, 5.196, 23.343], [5.895, 3.917, 19.859], [6.278, 6.551, 18.857], [1.504, 0.428, 14.873], [0.353, 2.911, 18.763], [0.547, 9.712, 19.148], [4.308, -0.305, 19.193], [8.862, 6.428, 18.87], [7.617, 2.711, 21.578], [4.114, 5.236, 21.387], [0.617, 5.227, 21.39], [9.142, 5.003, 16.059], [0.615, 2.701, 21.58], [4.113, 6.486, 22.974], [5.861, -0.054, 23.339], [2.363, 9.071, 21.864], [1.652, 2.648, 16.966], [0.614, 7.951, 21.571], [2.366, 5.194, 23.344], [5.865, 3.827, 21.868], [3.829, 2.164, 15.221], [2.722, 1.056, 16.504], [9.203, 9.131, 19.775], [5.863, 9.075, 21.87], [9.367, 3.825, 21.872], [7.62, 8.114, 18.897], [7.382, -0.418, 17.884], [9.41, 3.878, 19.738], [7.648, 0.932, 19.217], [0.964, -0.054, 17.293], [2.362, 2.383, 23.401], [0.72, 7.787, 18.415], [4.114, 2.709, 21.583], [9.978, 1.14, 19.193], [2.242, 3.626, 19.734], [4.194, 3.031, 19.269], [5.866, 9.059, 19.752], [9.363, -0.056, 23.338], [4.115, 7.958, 21.585], [0.613, -0.023, 21.386], [9.757, 2.83, 16.995], [0.582, 5.915, 15.042], [7.613, 5.237, 21.39], [8.116, 7.423, 14.516], [5.302, 5.903, 17.142], [9.364, 2.386, 23.398], [5.862, 5.196, 23.342], [3.288, 1.378, 18.465], [7.614, 1.24, 22.967], [10.125, 6.781, 17.018], [7.613, 7.958, 21.583], [2.362, -0.058, 23.336], [4.113, 1.236, 22.968], [0.506, 3.914, 15.752], [2.472, 9.347, 19.746], [5.589, 1.29, 19.448], [2.202, 6.073, 14.427], [7.6, 2.634, 18.233], [6.666, -0.141, 14.312], [9.149, -0.136, 15.244], [8.631, 5.32, 13.784], [5.758, 7.891, 16.12], [8.082, 3.47, 16.651], [2.303, 1.106, 12.761], [5.421, 6.114, 12.688], [8.517, 8.03, 17.089], [2.291, 6.09, 18.98], [4.12, 9.678, 14.584], [10.147, 3.313, 14.08], [4.052, 4.633, 18.099], [2.229, 5.731, 12.718], [0.42, 8.236, 15.729], [4.03, 8.393, 15.999], [3.235, 7.397, 14.698], [7.019, 4.792, 17.277], [0.273, 9.93, 15.706], [8.462, 1.58, 13.653], [5.071, 4.747, 15.498]]}, "notes_on_the_results": {"known_limit": "Where our DFT code holds a lanthanide's 4f shell in the core, it uses pslibrary's PAW files with an added f projector. That projector was set by agreement with VASP, so a repeat in VASP isn't wholly independent. "}, "run_times": ["melt and quench of 2 cells with the learned potential PET-MAD, 64 runs (166 atoms): 2,229 to 7,440 s each on 4 vCPUs (AMD EPYC, Intel Xeon).", "r²SCAN relaxation in our DFT code, 127 runs (166 atoms): 146 to 2,264 s each on 16 vCPUs (AMD EPYC, Intel Xeon).", "HSE06 single point in our DFT code, 4 runs (166 atoms): 524 to 1,050 s each on 16 vCPUs (AMD EPYC, Intel Xeon)."]}